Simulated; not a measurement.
{"formula": "Hf4N3", "space_group": "I4/mmm", "property": "optical response and colour of a metal", "method": {"name": "r²SCAN", "program": "dft", "known_error": "In our tests on 21 metals, its reflectance near 633 nm missed the measured one by 4 percentage points in the median, but by 19 to 28 in copper, TiN and AuAl₂, and in an earlier test by 38 in VN."}, "notes": ["The spectrum is that of independent particles, without local fields or spin–orbit coupling. The free electrons' damping isn't calculated, but taken as 0.1 eV. The transitions between bands are smeared by 0.1 eV, and their lifetimes, which would smooth peaks and dips, are left out.", "A reflectance is a flat surface's at normal incidence, and the colour is that of its mirror reflection in daylight. They and ε are means over polarisations. The film is free-standing and has that mean ε, and the sunlight is AM1.5G. The sphere is far smaller than the wavelength, and a value for a range is a mean over photon energy. The dip is the lowest clear local minimum from 390 to 750 nm, and its place is only rough.", "The lowest plasmon is taken as the first energy at which ε₁ rises through zero with an ε₂ under 2, or under 5 if that zero is sharp. The strongest peak of energy loss can lie far higher. Over 8 eV ε₁ often grazes zero, so the plasmon can be many eV wide, and another zero could have counted. Its energy hasn't been tested against measurement."], "caution": "The crystal's structure or ground state is in some doubt; see the notes after the results.", "values": {"unscreened_plasma_energy_of_free_electrons_eV": 4.51, "least_unscreened_plasma_energy_over_polarisations_eV": 4.34, "polarisation_of_plasmon_and_onset": "along c", "lowest_plasmon_eV": 16.2, "interband_onset_eV": null, "reflectance_percent": {"450 nm": 42, "550 nm": 50, "633 nm": 59, "650 nm": 60}, "permittivity_at_633_nm": {"ε1": -6.6, "ε2": 15}, "dip_in_reflectance": {"wavelength_nm": 450, "reflectance_percent": 42}, "interband_ε2": {"0.5 eV": 49, "0.75 eV": 46, "1 eV": 36, "1.25 eV": 28, "1.5 eV": 19, "2 eV": 14, "3 eV": 14, "5 eV": 4.9}, "plasmonic_quality_−ε1/ε2_at_633_nm": 0.45, "colour_CIELAB": {"L*": 77, "a*": 5, "b*": 8, "C*": 9}, "sunlight_absorbed_by_an_opaque_piece_percent": 40, "daylight_through_a_10_nm_film_percent": 35, "width_of_hyperbolic_range_eV": 0.0, "absorption_of_a_small_sphere_in_water_um2_per_um3": {"400 to 700 nm": 20, "700 to 1350 nm": 5.7}, "mean_interband_ε2_from_800_to_2500_nm": 35}, "structure": {"cell": {"a": 4.514, "c": 9.092}, "sites": [["Hf", "4c", 0, 0.5, 0], ["Hf", "4e", 0, 0, 0.2399], ["N", "2a", 0, 0, 0], ["N", "4d", 0, 0.5, 0.25]], "relaxed_in": "r²SCAN", "starting_structure": "a calculated one from the Alexandria database"}, "ground_state": {"method": "r²SCAN", "program": "dft", "energy_above_hull_meV_per_atom": 76, "magnetic_order": "none"}, "notes_on_the_results": {"notes": ["The DFT code found the electrons' ground state again for the spectrum, with its own PAW datasets, at the structure that an earlier build had relaxed. The spectrum's ε₁ includes, at each photon energy, the part from the empty bands above those that are summed, and from the atoms' cores where their datasets allow that.", "The free electrons' plasma energy is 4.51 eV (4.3 across c and 4.8 along c). The plasmon is given for light polarised along c, where the crystal conducts best. That polarisation's ε₁ first rises through zero at 3.75 eV, but with an ε₂ of 5.4 that is too damped to count as a plasmon. The lowest zero that is sharp, or has little loss, is the plasmon at 16.20 eV.", "Up to 8 eV, the mean ε₂ of the transitions between bands has local peaks of 15 at 3.0 eV and 6.8 at 5.4 eV. For light polarised along c, the ε₂ of the transitions between bands is already over 1 at 0.3 eV, the lowest energy that is looked at, so no onset is given. A clear window, in which it stays under 1 just above the plasmon, is looked for only where the plasmon lies under 5 eV.", "At 633 nm, by axis, ε is −3.6 + 15i across c and −13 + 15i along c. Depending on the polarisation, it reflects 54% across c and 69% along c, a contrast of 15 points.", "Between 0.5 and 5 eV, a small sphere of it in water absorbs with its most prominent peak at 4.52 eV, where its cross-section for each volume is 58 μm² per μm³ and ε is 0.42 + 4.9i for the polarisation that absorbs most. The sphere's plasmon needs ε₁ near −3.5 and a small ε₂.", "From 2.43 eV to 2.98 eV, ε₁ is negative for one polarisation and positive for another, and that is the widest of several such stretches. But to count as hyperbolic it has to be larger in size than ε₂ in both, and no such range is 0.05 eV wide. Within that stretch it comes nearest at 2.69 eV, where ε is 2.4 + 10i across c and −2.4 + 11i along c.", "ε₁ only grazes zero at the plasmon of 16.20 eV, so a small change in ε₁ would remove that crossing. At energies just above the plasmon it stays under 0.02, and it turns negative again at 16.28 eV. Its widest positive stretch after that is from 19.21 eV to the spectrum's end, at 24.00 eV.", "The remaining notes are on the crystal's structure and ground state.", "Another structure of this formula, one from the Materials Project in space group R3m, lies 23 meV per atom below the crystal."]}, "run_times": {"this_property": ["r²SCAN single point with independent-particle optics (7 atoms, 800 k-points, 51 empty bands, k·p interpolation between 400 of the k-points): 39 s on 16 vCPUs (Intel Xeon)."]}}